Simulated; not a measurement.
{"formula": "Ca2LaCu2GaO7", "space_group": "P1", "property": "magnetic ground state among collinear orders", "method": {"name": "r²SCAN+U (U = 3 eV on Cu)", "program": "dft", "known_error": "It can choose the wrong order, or give one to a crystal that really has none, and on three antiferromagnets of divalent Cu in our tests, r²SCAN with a U made the strongest coupling 1.3 to 1.9 times the measured one. Its competing phases and elements may have used any of our builds. Put on one zero, their energies agreed within 0.13 meV per atom in nine of ten, but about one magnetic run in fifty ended in another state."}, "notes": ["The moments are spins alone, and a site's is that within a sphere whose radius is about 0.4 of its atom's shortest bond.", "A label such as Cu1 counts that element's sites, in the structure's order.", "In our tests on ten oxides and oxychlorides of divalent Cu, the gap in r²SCAN with a U missed measured ones by 0.4 eV on average, and was from 1.0 too narrow to 0.4 too wide."], "caution": "Some of these results are doubtful; see the notes after them.", "structure": {"cell": {"a": 5.39, "b": 5.532, "c": 11.711, "alpha": 77.3, "beta": 77.09, "gamma": 89.91}, "sites": [["Ca", "1a", 0, 0, 0], ["Ca", "1a", 0.154, 0.0984, 0.7139], ["Ca", "1a", 0.4988, 0.4294, 0.0025], ["Ca", "1a", 0.8082, 0.8102, 0.3922], ["La", "1a", 0.3163, 0.2518, 0.4015], ["La", "1a", 0.6674, 0.6139, 0.7043], ["Cu", "1a", 0.0879, 0.5351, 0.8604], ["Cu", "1a", 0.2507, 0.6935, 0.5466], ["Cu", "1a", 0.5864, 0.0325, 0.8596], ["Cu", "1a", 0.7495, 0.1988, 0.5487], ["Ga", "1a", 0.3828, 0.8066, 0.1944], ["Ga", "1a", 0.8873, 0.443, 0.1952], ["O", "1a", 0.0323, 0.752, 0.1992], ["O", "1a", 0.0501, 0.3639, 0.0581], ["O", "1a", 0.3483, 0.7795, 0.8538], ["O", "1a", 0.3449, 0.2887, 0.8337], ["O", "1a", 0.3922, 0.8638, 0.3414], ["O", "1a", 0.4702, 0.9634, 0.5635], ["O", "1a", 0.5322, 0.4767, 0.5331], ["O", "1a", 0.5352, 0.4937, 0.1954], ["O", "1a", 0.5463, 0.0125, 0.0579], ["O", "1a", 0.8503, 0.7955, 0.85], ["O", "1a", 0.8411, 0.3003, 0.8411], ["O", "1a", 0.884, 0.2379, 0.3415], ["O", "1a", 0.9771, 0.9218, 0.5567], ["O", "1a", 1.0223, 0.4141, 0.5596]], "relaxed_in": "r²SCAN+U (U = 3 eV on Cu)", "starting_structure": "a calculated one from the Materials Project"}, "values": {"magnetic_order": "ferrimagnetic", "kind_of_order_is_decided_in_this_method": true, "net_moment_μB_per_formula_unit": 0.0, "site_moments_μB": {"Cu1": 0.59, "Cu2": -0.59, "Cu3": -0.59, "Cu4": 0.59}, "list_of_orders": [{"order": "the ground state's order (spins opposed in all of the Cu3–Cu4 pairs at 3.47 Å, all of the Cu1–Cu2 pairs at 3.51 Å, all of the Cu2–Cu4 pairs at 3.84 Å, all of the Cu1–Cu3 pairs at 3.86 Å, all at 3.89 Å and none of the Cu2–Cu3 pairs at 7.63 Å)", "energy_meV_per_magnetic_atom": -165}, {"order": "spins opposed in all of the Cu3–Cu4 pairs at 3.47 Å, all of the Cu1–Cu2 pairs at 3.51 Å, all of the Cu2–Cu4 pairs at 3.84 Å, all of the Cu1–Cu3 pairs at 3.86 Å, all at 3.89 Å and all of the Cu2–Cu3 pairs at 7.63 Å", "energy_meV_per_magnetic_atom": -165}, {"order": "spins opposed in none of the Cu3–Cu4 pairs at 3.47 Å, none of the Cu1–Cu2 pairs at 3.51 Å, all of the Cu2–Cu4 pairs at 3.84 Å, all of the Cu1–Cu3 pairs at 3.86 Å, all at 3.89 Å and all of the Cu2–Cu3 pairs at 7.63 Å", "energy_meV_per_magnetic_atom": -162}, {"order": "parallel spins", "energy_meV_per_magnetic_atom": 0}]}, "ground_state": {"method": "r²SCAN+U", "program": "dft", "energy_above_hull_meV_per_atom": 40}, "notes_on_the_results": {"notes": ["By their coarse meshes of k-points, the list's energies can be several meV off.", "Its opposed Cu moments are equal, as in an antiferromagnet, and it counts as ferrimagnetic only because no symmetry relates their sites. Spins are opposed in all of the Cu3–Cu4 pairs at 3.46 Å and in all of the Cu1–Cu2 pairs at 3.49 Å. The pairs that O bridges at over 140° are Cu–O–Cu at 3.85 Å (163 to 175°) and 3.89 Å (165 to 169°), all opposed.", "This is the lowest state found from 36 collinear starts. The list's distances and energies, per Cu, are from rougher runs with fewer k-points, on the structure relaxed from parallel spins. With the two compared states relaxed and with the full k-points, this state lies 167 meV per Cu below parallel spins. The list leaves out further states, from −162 up. In the list, the state at 0 is a metal.", "The electrons with a U may settle in several states, and this is the lowest that a search found in this cell."]}}